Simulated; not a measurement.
{"formula": "AuSb2Te", "space_group": "R-3m", "property": "Bader charges", "method": {"name": "r²SCAN+rVV10, with Bader's analysis of the density", "program": "our DFT code", "known_error": "In our tests on over 100 crystals, our DFT code's and VASP's mean charges of an element differed by 0.01 e in the median, and by about 0.3 e at most, in perchlorates, where our DFT code's match a calculation with all the electrons."}, "notes": ["A Bader charge is not an oxidation state: in a salt it's usually smaller, and in an alloy it also counts how the atoms share the space.", "Our own script averages the atoms' charges, and gives any maximum of the density on a bond between two like atoms of a non-metal or metalloid to those atoms.", "Electrons between the atoms, as in an electride, count as an atom's unless the density has a maximum there.", "The values leave out spin–orbit coupling."], "structure": {"cell": {"a": 4.167, "c": 20.933}, "sites": [["Au", "3a", 0, 0, 0], ["Sb", "6c", 0, 0, 0.264], ["Te", "3b", 0, 0, 0.5]], "relaxed_in": "r²SCAN+rVV10", "starting_structure": "a calculated one from the Alexandria database"}, "values": {"mean_charges_e": {"Au": -0.68, "Sb": 0.48, "Te": -0.28}, "mean_basin_volumes_Å3": {"Au": 24.2, "Sb": 24.4, "Te": 32.0}}, "ground_state": {"method": "r²SCAN+rVV10", "program": "our DFT code", "energy_above_hull_meV_per_atom": 60, "magnetic_order": "none"}, "notes_on_the_results": {"notes": ["The remaining notes are on the crystal's structure and ground state.", "The crystal's relaxation began in space group C2/m with 4 atoms in the primitive cell, and ended within 0.03 Å of the higher symmetry of space group R-3m."]}, "run_times": {"this_property": ["Our DFT code, r²SCAN+rVV10 single point with Bader charges (4 atoms, 2,048 k-points): 24 s on 4 vCPUs (AMD EPYC)."]}}